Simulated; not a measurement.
{"formula": "Al2GeO4F2", "space_group": "Pnma", "property": "point defect", "of": {"defect": "O on F's site"}, "method": {"name": "r²SCAN supercell at one k-point, searched from several starting structures in PBEsol, corrected for its size, and set against HSE06's band edges", "program": "VASP 6.6.1, with our DFT code for the band edges and the permittivity, and pydefect 0.10.1 for the correction"}, "notes": ["Charges from +1 to −1 were calculated, in a supercell of 72 atoms whose images lie 9.5 Å apart. There, at one mean-value k-point, away from Γ, VASP relaxed ten defect structures with PBEsol, and then, with r²SCAN, the best at each charge that the defect held. A relaxation stops, often at its first step in the second functional, once it is predicted to gain under 4 meV more in the first or 8 meV in the second, and that gain is counted. One that runs out of steps may have up to 50 meV left. The size correction (after Kumagai and Oba) uses a static permittivity of 6.6 to 7.0 by axis.", "The remaining notes are on the crystal's structure and ground state.", "The gap in r²SCAN is typically 20 to 30% too narrow, by our tests."], "caution": "Some of these results are doubtful; see the notes after them.", "structure": {"cell": {"a": 8.988, "b": 8.529, "c": 4.758}, "sites": [["Al", "8d", 0.131, 0.082, 0.093], ["Ge", "4c", 0.4399, 0.25, 0.9003], ["O", "4c", 0.0345, 0.25, 0.2786], ["O", "4c", 0.2462, 0.25, 0.9563], ["O", "8d", 0.0088, 0.5838, 0.2063], ["F", "8d", 0.249, 0.5534, 0.8959]], "relaxed_in": "r²SCAN", "starting_structure": "a measured one from the Crystallography Open Database"}, "values": {"host_band_gap_eV": 6.47, "stable_charges": [0, -1], "further_charges_may_be_stable": true, "transition_levels": [{"charges": "0/-1", "above_valence_band_eV": 2.83, "below_conduction_band_eV": 3.64}], "formation_energy_with_fermi_level_at_valence_band_top_eV": {"0": 1.75, "-1": 4.58}, "formation_energy_with_fermi_level_in_mid_gap_eV": 1.35, "growth_for_these_energies": {"favours_the_defect": "most", "chemical_potentials_from_elements_at_0_K_eV": {"O": -1.1, "F": -3.18}, "in_equilibrium_with": ["O₂ gas at 1000 K and 1 bar", "solid Al₂GeO₅ (structure by analogy)"]}, "opposite_growth": {"chemical_potentials_from_elements_at_0_K_eV": {"O": -2.73, "F": -3.63}, "in_equilibrium_with": ["elemental Ge", "solid AlF₃ from the Materials Project"], "adds_to_formation_energy_eV": 1.18}, "unpaired_electrons": {"0": 1, "-1": 0}, "capture_of_a_carrier": {"charge_before": 0, "captures": "electron", "zero_phonon_line_eV": 3.64, "relaxation_energy_eV": 1.48, "mean_phonon_energy_meV": 73, "huang_rhys_factor": 20.3, "classical_barrier_to_nonradiative_capture_eV": 0.78, "emission_peak_if_radiative_eV": 2.16, "emission_width_at_300_K_eV": 0.82}}, "ground_state": {"method": "r²SCAN", "program": "our DFT code", "energy_above_hull_meV_per_atom": 0, "magnetic_order": "none"}, "notes_on_the_results": {"notes": ["Aligned by the mean electrostatic potential, HSE06's valence-band top lies 0.92 eV below r²SCAN's, and its conduction-band bottom 0.30 eV above r²SCAN's, whose gap is 5.25 eV with the supercell's settings. Unless it is said below, a deep level stays put while those edges move, so its depth changes by that edge's shift.", "It isn't clear whether one of its orbitals shifts with a band edge from r²SCAN to HSE06, which leaves its donor level (between 5.76 and 6.47 eV below the conduction-band bottom) unsettled.", "At a charge of −1, it has 2 Al at 1.71 Å, where F had 2 Al at 1.82 Å. At a charge of 0, with one unpaired electron and 84% of the atoms' spin on one O, it has 2 Al at 1.85 Å, where F had 2 Al at 1.82 Å.", "At a charge of 0 the defect can capture an electron from the conduction-band bottom, which frees 3.64 eV. The atoms then move, by 1.5 amu^½ Å in mass-weighted distance, and give 1.48 eV to phonons, so the emission peaks at 2.16 eV. Of that relaxation, 0.50 eV is the correction for the cell's size, mostly for the ions' polarisation beyond it. The motion and its forces are only those within the cell. By the forces that set off that motion, the phonons' mean energy is 73 meV, and so the Huang–Rhys factor is 20. That makes the band 0.77 eV wide at half its height in the cold, and 0.82 eV at 300 K. The two states' parabolas cross 0.78 eV up, which is the classical barrier to capture without light. Any error in HSE06's gap passes into these energies. Stiff modes rule the phonons' mean energy, so the Huang–Rhys factor is a lower bound. The electron is taken from its band's edge, though by this method it first traps itself in this crystal, by 0.31 eV, which would lower the zero-phonon line by as much. In our tests in GaN, this method's emission peaks were 0.15 to 0.9 eV too low.", "These numbers aren't settled, and are only for information. With the Fermi level at the valence-band top, the formation energy came out at 1.96 eV at a charge of +1.", "F₂ and O₂ are taken as no richer than at 1000 K and 1 bar, and all else is at 0 K. With the Fermi level less than 1.88 eV below the conduction-band bottom its energy is below zero, so it would form until it had pushed the Fermi level back.", "Only the nearest neighbours are listed, so longer bonds may be left out. HSE06 often makes so wide a gap too narrow, by a few tenths of an eV or, in the widest, by over 2 eV, so levels may lie further from one edge or both than is given, and one just inside the true gap may be missed. The edges' error also passes into the formation energies of charged states, and of those with a shallow or localised carrier."], "on_the_method": {"known_error": "This sort of defect wasn't checked systematically, but donors' levels deeper than 0.1 eV were 0.4 eV from measured ones on average, and anion vacancies' 0.6 eV; formation energies were 0.5 eV off for Schottky and Frenkel pairs, nearly all in halides, and a like calculation of neutral oxygen vacancies was 0.8 eV off."}}, "run_times": {"this_property": ["Our DFT code, r²SCAN single point (36 atoms, 24 k-points): 13 s on 4 vCPUs (AMD EPYC).", "Our DFT code, HSE06 single point (36 atoms, 16 k-points): 64 s on 16 vCPUs (AMD EPYC).", "Our DFT code, r²SCAN single point with band energies (36 atoms, 54 k-points, bands at 4 k-points): 11 s on 16 vCPUs (AMD EPYC).", "Our DFT code, r²SCAN DFPT Γ-point phonons, permittivity and Born charges with their ground state (36 atoms, 24 k-points, further k-points of its own for the field's response): 81 s on 16 vCPUs (AMD EPYC).", "pydefect, finite-size charge corrections, 12 runs: 2 s each on 4 vCPUs (AMD EPYC), summing to 24 s.", "Its runs, timed or not, include those on the perfect crystal, and any on an element, but not those behind its hull of competing phases."]}}